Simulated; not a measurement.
{"formula": "Y2Ni4InSn3", "space_group": "P-4m2", "property": "Mössbauer parameters", "of": {"nucleus": "119Sn"}, "method": {"name": "r²SCAN", "program": "dft", "known_error": "In our tests its isomer shifts missed 27 measured ones by 0.12 mm/s on average, and its splittings were typically a quarter off, and too large for tin(II)."}, "notes": ["The parameters are for atoms at rest. Velocities are for the γ ray of 23.87 keV. The splitting has the sign of eQVzz, for the excited level's tabulated quadrupole moment Q of −132 mb (Stone, IAEA, INDC(NDS)-0833, 2021). A site's number counts its element's sites in the structure's order.", "The isomer shift is against CaSnO₃ or SnO₂, from the density at the nucleus by a straight line that is fitted to the measured shifts of 27 sites. How well it ranks similar crystals hasn't been tested.", "Spin–orbit coupling is left out, which can move the gradients at and beside In and Sn. In our tests it moved some heavy elements' by next to nothing, and Bi's in Bi₂Se₃ by over half."], "values": {"sites": {"Sn1": {"isomer_shift_mm_per_s": 1.6, "quadrupole_splitting_mm_per_s": 0.49, "Vzz_1e21_V_per_m2": -5.9, "asymmetry": 0, "Vzz_axis": "along c"}, "Sn2": {"isomer_shift_mm_per_s": 1.62, "quadrupole_splitting_mm_per_s": 0.03}}, "mean_isomer_shift_mm_per_s": 1.61}, "structure": {"cell": {"a": 4.328, "c": 10.182}, "sites": [["Y", "2g", 0, 0.5, 0.2385], ["Ni", "1a", 0, 0, 0], ["Ni", "1b", 0.5, 0.5, 0], ["Ni", "2g", 0, 0.5, 0.6339], ["In", "1c", 0.5, 0.5, 0.5], ["Sn", "1d", 0, 0, 0.5], ["Sn", "2g", 0, 0.5, 0.8739]], "relaxed_in": "r²SCAN", "starting_structure": "a guess, made by putting other elements into a known structure and scaling its cell"}, "ground_state": {"method": "r²SCAN", "program": "dft", "energy_above_hull_meV_per_atom": 35, "magnetic_order": "none"}, "notes_on_the_results": {"notes": ["At Sn2, a coarser mesh of k-points changes the quadrupole splitting by 0.01 mm/s.", "So its gradient, in 10²¹ V/m², isn't given as a value: Vzz = −0.34 at right angles to c and η = 0.35.", "By Löwdin's projections, Sn1's valence shell holds 1.31 s and 3.01 p electrons, of which the p orbital along the axis of Vzz holds 1.11 electrons, and the two across it 0.95 each on average; Sn2's valence shell holds 1.40 s and 3.22 p electrons, of which the p orbital along the axis of Vzz holds 1.09 electrons, and the two across it 1.06 each on average. These counts move charge from anions to cations, so they compare only between sites with like neighbours, and to about 0.03 electron. In our tests an imbalance of under 0.2 electron followed the gradient poorly. In a few test crystals an s electron was worth about +3.6 mm/s of shift, and a p electron −0.4."]}, "run_times": {"this_property": ["r²SCAN single point with electric field gradients (10 atoms, 2,048 k-points): 45 s on 16 vCPUs (AMD EPYC).", "r²SCAN single point with electric field gradients (10 atoms, 968 k-points): 82 s on 4 vCPUs (AMD EPYC).", "r²SCAN single point (10 atoms, 486 k-points): 62 s on 4 vCPUs (AMD EPYC).", "Together these used 22 vCPU-minutes."]}}